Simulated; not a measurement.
{"formula": "Y2NbFeSi2", "space_group": "P-4m2", "property": "electric field gradients and quadrupole couplings", "method": {"name": "r²SCAN", "program": "dft", "known_error": "In our tests on 74 crystals, none a known magnet or with a U, 83 quadrupole couplings lay typically 10% from the measured ones, but small ones can be far off, and in four salts with nearly degenerate d orbitals Fe's Mössbauer splittings were mostly 1.6 to 3 times too large."}, "notes": ["The gradients are for atoms at rest. Vzz is the tensor's principal value of largest size. A coupling is the size of eQVzz/h, for the isotope's tabulated quadrupole moment Q (Stone, IAEA, INDC(NDS)-0833, 2021).", "The gradients are those of the magnetic state, whose order, uneven filling of the orbitals or slight distortion can give a site a gradient or an asymmetry that the structure's symmetry forbids. Where it makes a site's atoms differ, the largest is given. An NQR line leaves out the hyperfine field of that order, which would split it.", "The remaining notes are on the crystal's structure and ground state.", "r²SCAN puts the magnetic metals Cr, Fe and Co too low in energy beside many of their compounds, so one that has been made can seem unstable, most of all where that element is among its competing phases.", "r²SCAN can give a metal moments that are too large, or that the real one lacks, and can choose the wrong order."], "caution": "Some of these results are doubtful; see the notes after them.", "structure": {"cell": {"a": 3.963, "c": 7.515}, "sites": [["Y", "2g", 0, 0.5, 0.3487], ["Nb", "1a", 0, 0, 0], ["Fe", "1b", 0.5, 0.5, 0], ["Si", "2g", 0, 0.5, 0.7754]], "relaxed_in": "r²SCAN", "starting_structure": "a calculated one from the Open Quantum Materials Database"}, "values": {"sites": {"Y": {"Vzz_1e21_V_per_m2": -1.59, "asymmetry": 0.48}, "Nb": {"Vzz_1e21_V_per_m2": -2.17, "asymmetry": 0.0, "Vzz_axis": "along c", "isotope": "93Nb", "quadrupole_coupling_size_MHz": 16.8, "highest_NQR_line_MHz": 2.8}, "Fe": {"Vzz_1e21_V_per_m2": 4.1, "asymmetry": 0.0}, "Si": {"Vzz_1e21_V_per_m2": 2.08, "asymmetry": 0.85}}}, "ground_state": {"method": "r²SCAN", "program": "dft", "energy_above_hull_meV_per_atom": 76, "magnetic_order": "ferromagnetic", "kind_of_order_is_decided_in_this_method": false}, "notes_on_the_results": {"notes": ["By Löwdin's projections, Nb's d orbitals hold 4.49 electrons, and dxy + dx²−y² − (dxz + dyz)/2 − dz² is −0.09, with z along the axis of Vzz. These counts move charge from anions to cations, so they compare only between sites with like neighbours, and to about 0.03 electron. A positive imbalance makes Vzz more positive, but uneven p orbitals, which aren't counted, often outweigh it.", "At Y, Fe and Si, a coarser mesh of k-points may change the gradient by up to a quarter, or by 0.04 × 10²¹ V/m² where it is small.", "Where the asymmetry is near 1, Vzz's sign and axis say little.", "The remaining notes are on the crystal's structure and ground state.", "The magnetic order is undecided, since an order that lay near or below parallel spins in rougher runs has no final run on this structure."]}, "run_times": {"this_property": ["r²SCAN single point with electric field gradients, 2 runs (24 atoms, spin-polarised): 1.7 min (196 k-points) and 4.0 min (512 k-points) on 16 vCPUs (Intel Xeon).", "r²SCAN single point (24 atoms, 200 k-points, spin-polarised): 89 s on 16 vCPUs (AMD EPYC).", "Together these used 1.9 vCPU-hours."]}}